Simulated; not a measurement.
{"material": "amorphous SiO₂/largely crystalline HfO₂ with an oxide layer of Be, at 10.9×10¹⁴ cations/cm²", "family": "thinner and thicker dipole layers between amorphous silica and largely crystalline hafnia", "design": {"dopant": "Be", "codopant": null, "share": 50, "cations": 12}, "added_cations_1e14_per_cm2": {"Be": 10.88}, "method": "Learned potentials made this structure. NEP89 quenched the two films, and PET-MAD relaxed them, and then, with every mass set to 25 u, melted the middle of the stack at 5000 K, held it at 3200 K for 4.5 ps, cooled it to 1400 K in 9 ps and then to 100 K, and relaxed it. r²SCAN at 500 eV (PAW, Γ point, dipole correction) then relaxed it for up to 12 steps, towards 0.12 eV/Å. Atoms tagged 0 stayed where the potentials put them, and those tagged 2 moved as one body. The undoped stacks' and crystalline oxides' values were calculated beforehand in the DFT code, with the same PAW files. A threshold shift is the vacuum step of a blank, which is the same stack with a layer of HfO₂, less this stack's. The blank's layer has as many cations as this one. What HSE06 adds to the blank is taken from a blank with eight. No cell was tested for whether bonds still join the silica to the hafnia.", "check_against_measurements": "At this dose the method failed its check. With La, Al and Y, mean shifts from the blank were 0.37 V off, where predicting no shift gives 0.29, though the three came out in the measured order. From the stack with no layer, which wasn't the check's zero, they were 0.20 V off. The measured values were interpolated or scaled from other doses, and the other elements and quantities are unchecked at this one. No measured shift was compared for Be.", "limits": "There is no silicon channel, gate metal or fixed charge, and the layer was put at the interface by hand. The potentials have no explicit long-range electrostatics. PET-MAD's energies favour large dipoles more than r²SCAN's do, so it probably exaggerates differences between layers. The slab's free faces can set its gap. The melt's height is fixed by an assumed volume for each oxide, which the added thickness mostly repeats.", "note": "This is one small glass. Its step scatters from glass to glass by 0.6 to 1.2 V, depending on the layer, so only the mean of many is a prediction. A state's shares are as the DFT code divides it among the atoms, and another division would give other shares.", "zero_of_the_shifts": "The blank only adds HfO₂ to HfO₂, which should shift nothing, yet its vacuum step lies 0.41 ± 0.05 V from that of the stack with no layer, for an unknown cause. So the zero of these shifts is unsure by about that much, and those from the blank were mostly more negative than the measured ones. This layer's mean shift is negative from the blank and positive from the stack with no layer, so the calculation doesn't show which way it moves a threshold.", "threshold_shift_of_all_cells_V": {"mean": -0.054, "standard_error": 0.084, "cells": 128, "mean_from_the_stack_with_no_layer": 0.356}, "r2SCAN": {"vacuum_step_hafnia_less_silica_eV": -1.232, "slab_gap_eV": 4.157, "highest_filled_state_shares": {"Si": 0.0, "O": 0.94, "Hf": 0.04, "Be": 0.02}, "lowest_empty_state_shares": {"Si": 0.0, "O": 0.4, "Hf": 0.6, "Be": 0.01}, "threshold_shift_V": -1.018, "largest_force_left_eV_per_angstrom": 0.115, "dopants": {"Be": {"effective_coordination_number": 3.1, "oxygen_bond_angstrom": 1.576, "share_of_its_oxygens_on_Si": 0.41, "share_of_its_oxygens_on_Hf": 0.62}}, "Si_O_Si_bridges": 39, "oxygens_on_one_Si": 17, "O_O_bonds": 0}, "structure_from_the_learned_potentials": {"cell_angstrom": [10.5, 10.5, 28.0], "elements": "Si O O O O Si Si O O O Si O Si O O Si Si O Si Si O O O O O O O Si O O Si O O O O O O O Si O Si Si O O Si O Si O O O O Si O O O O Si O O O Si O O Si O O Si O O Si Si Si O Hf Hf O O O O O O O O Hf O Hf O O O O O Hf O Hf O Hf O O O O O Hf Hf O O Hf Hf O O O O O Hf Hf O O O O Hf Hf O O O O Hf Hf O O O O Hf Hf O O Hf Hf O Hf Hf O O O Hf O Be Be O O O Be O O Be O O Be O Be Be O Be Be Be Be O Be O O", "tags": "000001011011011100101010101100101100001101100101011011011110000110100100221222121111112221212121122121112212111222111122122112111222222112212211111111111111111111111111", "positions_angstrom": [[2.89, 8.423, 5.714], [7.888, 6.806, 6.062], [8.286, 2.009, 7.04], [9.665, 8.575, 5.566], [4.387, 8.602, 5.138], [10.204, 0.29, 15.304], [6.776, 9.222, 8.595], [4.136, 3.473, 9.738], [0.01, 2.075, 17.784], [8.072, 8.752, 7.731], [5.204, 10.19, 16.303], [10.286, 7.447, 10.003], [1.938, 3.24, 6.781], [7.104, 10.359, 9.607], [9.194, 4.667, 15.327], [9.365, 6.136, 9.76], [1.843, 8.073, 8.255], [3.144, 2.26, 6.301], [7.939, 6.845, 12.371], [1.388, 6.0, 6.256], [6.072, 2.008, 10.516], [4.971, 0.527, 5.549], [5.506, 0.547, 18.83], [1.742, 9.541, 5.356], [10.343, 2.235, 11.012], [8.966, 5.626, 8.25], [8.06, 6.621, 10.701], [9.06, 4.252, 13.75], [0.643, 9.047, 7.714], [0.4, 2.81, 6.477], [0.484, 1.114, 10.002], [2.182, 4.626, 6.018], [6.149, 4.987, 10.405], [3.912, 8.266, 12.916], [7.006, 9.18, 5.303], [5.868, 2.868, 5.993], [1.496, 6.551, 7.787], [10.315, 5.756, 5.958], [0.775, 8.568, 10.711], [6.158, 7.812, 9.411], [8.16, 8.385, 6.137], [4.601, 6.892, 12.635], [8.753, 8.026, 12.982], [10.125, 0.452, 6.086], [8.85, 5.644, 6.627], [2.1, 1.497, 9.96], [0.329, 9.528, 6.176], [2.118, 8.346, 9.799], [4.987, 1.571, 8.052], [2.381, 0.201, 13.361], [1.11, 8.415, 12.242], [9.874, 1.693, 7.058], [0.245, 10.108, 10.5], [4.353, 6.27, 11.131], [2.157, 7.042, 5.278], [6.294, 7.17, 12.143], [6.063, 6.583, 10.45], [1.854, 3.901, 11.0], [4.549, 5.836, 13.801], [5.635, 9.435, 7.468], [4.702, 1.822, 6.46], [6.578, 3.609, 8.354], [3.113, 8.473, 7.331], [0.265, 3.768, 11.385], [5.13, 8.514, 19.218], [1.97, 3.516, 8.366], [2.536, 3.06, 9.791], [10.328, 1.296, 8.542], [8.047, 4.34, 6.163], [5.506, 2.698, 9.151], [7.188, 3.207, 6.885], [5.518, 9.542, 5.855], [3.51, 2.136, 21.034], [0.009, 0.665, 22.427], [5.338, 5.315, 15.567], [7.005, 2.135, 21.038], [5.254, 4.623, 22.804], [5.26, 7.064, 22.855], [4.562, 7.186, 16.321], [5.261, 9.872, 22.8], [9.589, 7.787, 15.602], [8.175, 5.432, 13.058], [0.14, 9.579, 14.249], [3.414, 0.043, 18.872], [6.407, 9.177, 16.814], [8.377, 6.439, 16.414], [0.006, 4.663, 20.847], [0.004, 7.387, 21.042], [0.015, 9.914, 20.843], [8.632, 0.504, 15.045], [1.762, 9.87, 22.798], [7.126, 1.864, 14.755], [3.507, 4.664, 20.848], [3.431, 7.475, 17.991], [0.007, 2.138, 21.041], [6.646, 5.42, 18.903], [2.308, 8.772, 19.1], [3.508, 7.384, 21.044], [8.755, 4.623, 22.802], [6.912, 4.914, 16.986], [7.012, 7.383, 21.035], [4.316, 10.194, 13.042], [9.382, 3.593, 17.329], [2.274, 5.824, 18.319], [1.762, 1.811, 22.85], [3.51, 0.665, 22.425], [3.459, 4.198, 18.608], [8.754, 7.067, 22.862], [8.948, 8.917, 19.216], [8.142, 0.67, 18.564], [8.209, 3.531, 18.963], [3.514, 9.909, 20.843], [7.008, 5.917, 22.431], [8.756, 3.253, 21.329], [5.789, 3.527, 14.74], [3.797, 9.791, 17.023], [3.076, 2.115, 17.589], [10.47, 9.965, 16.785], [7.006, 0.667, 22.429], [8.757, 8.503, 21.326], [5.415, 3.418, 19.127], [1.755, 4.619, 22.803], [8.762, 9.876, 22.795], [4.774, 5.921, 18.74], [6.704, 2.045, 18.195], [1.757, 8.5, 21.326], [5.719, 1.228, 16.337], [5.222, 9.558, 14.802], [1.554, 0.733, 19.097], [5.255, 1.816, 22.857], [5.257, 3.255, 21.329], [5.26, 8.501, 21.328], [1.751, 7.062, 22.856], [7.008, 9.913, 20.846], [0.003, 5.915, 22.432], [6.98, 9.308, 18.756], [7.855, 2.55, 16.55], [1.758, 3.253, 21.327], [3.505, 5.915, 22.434], [10.032, 5.546, 17.545], [8.756, 1.816, 22.856], [7.009, 4.661, 20.848], [10.128, 0.086, 18.747], [7.521, 7.092, 18.169], [3.494, 2.753, 16.204], [1.57, 2.132, 18.337], [1.418, 7.545, 16.899], [3.366, 2.318, 14.693], [9.968, 4.829, 10.467], [5.574, 2.317, 11.968], [4.918, 10.293, 11.245], [3.913, 4.245, 16.581], [4.603, 2.961, 13.816], [1.776, 3.378, 19.272], [0.748, 1.478, 15.069], [0.309, 8.415, 16.404], [6.807, 6.907, 15.228], [0.952, 6.244, 17.607], [1.29, 9.569, 13.203], [5.67, 1.398, 13.265], [5.794, 8.005, 15.735], [2.118, 1.427, 14.371], [9.594, 8.401, 14.167], [4.796, 4.566, 11.121], [8.288, 2.874, 13.545], [6.042, 0.405, 10.497], [4.678, 3.49, 12.282], [10.483, 4.132, 12.936]]}, "structure_after_r2SCAN": {"cell_angstrom": [10.5, 10.5, 28.0], "elements": "Si O O O O Si Si O O O Si O Si O O Si Si O Si Si O O O O O O O Si O O Si O O O O O O O Si O Si Si O O Si O Si O O O O Si O O O O Si O O O Si O O Si O O Si O O Si Si Si O Hf Hf O O O O O O O O Hf O Hf O O O O O Hf O Hf O Hf O O O O O Hf Hf O O Hf Hf O O O O O Hf Hf O O O O Hf Hf O O O O Hf Hf O O O O Hf Hf O O Hf Hf O Hf Hf O O O Hf O Be Be O O O Be O O Be O O Be O Be Be O Be Be Be Be O Be O O", "tags": "000001011011011100101010101100101100001101100101011011011110000110100100221222121111112221212121122121112212111222111122122112111222222112212211111111111111111111111111", "positions_angstrom": [[2.89, 8.423, 5.714], [7.888, 6.806, 6.062], [8.286, 2.009, 7.04], [9.665, 8.575, 5.566], [4.387, 8.602, 5.138], [10.22, 0.481, 15.243], [6.776, 9.222, 8.595], [4.137, 3.483, 9.714], [-0.005, 2.278, 17.712], [8.072, 8.752, 7.731], [5.197, 10.361, 16.249], [10.307, 7.449, 10.03], [1.938, 3.24, 6.781], [7.123, 10.36, 9.604], [9.204, 4.822, 15.289], [9.364, 6.158, 9.754], [1.843, 8.073, 8.255], [3.144, 2.26, 6.301], [7.95, 7.025, 12.321], [1.388, 6.0, 6.256], [6.086, 2.041, 10.506], [4.971, 0.527, 5.549], [5.483, 0.751, 18.758], [1.742, 9.541, 5.356], [10.35, 2.264, 11.017], [8.966, 5.626, 8.25], [8.053, 6.699, 10.661], [9.089, 4.416, 13.716], [0.643, 9.047, 7.714], [0.4, 2.81, 6.477], [0.483, 1.137, 10.005], [2.182, 4.626, 6.018], [6.167, 5.026, 10.383], [3.931, 8.367, 12.859], [7.006, 9.18, 5.303], [5.868, 2.868, 5.993], [1.496, 6.551, 7.787], [10.315, 5.756, 5.958], [0.787, 8.594, 10.721], [6.141, 7.83, 9.38], [8.16, 8.385, 6.137], [4.591, 6.978, 12.586], [8.696, 8.28, 12.882], [10.125, 0.452, 6.086], [8.85, 5.644, 6.627], [2.101, 1.516, 9.97], [0.329, 9.528, 6.176], [2.12, 8.358, 9.797], [4.987, 1.571, 8.052], [2.394, 0.318, 13.319], [1.132, 8.477, 12.256], [9.874, 1.693, 7.058], [0.25, 10.13, 10.5], [4.37, 6.328, 11.09], [2.157, 7.042, 5.278], [6.29, 7.243, 12.1], [6.08, 6.619, 10.431], [1.855, 3.939, 10.98], [4.513, 5.928, 13.75], [5.635, 9.435, 7.468], [4.702, 1.822, 6.46], [6.578, 3.609, 8.354], [3.113, 8.473, 7.331], [0.269, 3.803, 11.378], [5.113, 8.729, 19.157], [1.97, 3.516, 8.366], [2.539, 3.077, 9.789], [10.328, 1.296, 8.542], [8.047, 4.34, 6.163], [5.501, 2.705, 9.142], [7.188, 3.207, 6.885], [5.518, 9.542, 5.855], [3.484, 2.364, 20.97], [-0.017, 0.893, 22.363], [5.323, 5.491, 15.53], [6.979, 2.363, 20.975], [5.229, 4.851, 22.74], [5.234, 7.292, 22.791], [4.555, 7.37, 16.25], [5.235, 10.1, 22.736], [9.54, 7.994, 15.515], [8.284, 5.652, 13.034], [0.124, 9.764, 14.177], [3.39, 0.258, 18.806], [6.401, 9.358, 16.76], [8.364, 6.634, 16.355], [-0.02, 4.891, 20.783], [-0.022, 7.615, 20.978], [-0.011, 10.142, 20.779], [8.65, 0.709, 14.996], [1.736, 10.098, 22.734], [7.125, 2.046, 14.713], [3.481, 4.892, 20.785], [3.406, 7.686, 17.91], [-0.018, 2.366, 20.977], [6.623, 5.634, 18.842], [2.295, 8.981, 19.023], [3.482, 7.612, 20.98], [8.73, 4.851, 22.739], [6.904, 5.112, 16.926], [6.986, 7.611, 20.972], [4.329, 10.298, 12.999], [9.369, 3.801, 17.288], [2.252, 6.026, 18.225], [1.736, 2.039, 22.787], [3.484, 0.893, 22.362], [3.428, 4.41, 18.535], [8.728, 7.295, 22.798], [8.936, 9.125, 19.147], [8.127, 0.884, 18.509], [8.184, 3.745, 18.91], [3.488, 10.137, 20.78], [6.982, 6.145, 22.367], [8.73, 3.481, 21.265], [5.778, 3.692, 14.7], [3.787, 9.973, 16.962], [3.054, 2.303, 17.532], [10.468, 10.155, 16.715], [6.981, 0.895, 22.366], [8.731, 8.731, 21.263], [5.395, 3.637, 19.06], [1.729, 4.847, 22.739], [8.736, 10.104, 22.731], [4.755, 6.132, 18.669], [6.687, 2.249, 18.141], [1.731, 8.728, 21.263], [5.714, 1.397, 16.274], [5.225, 9.687, 14.762], [1.529, 0.948, 19.05], [5.23, 2.044, 22.793], [5.231, 3.483, 21.265], [5.235, 8.729, 21.264], [1.726, 7.29, 22.793], [6.982, 10.141, 20.782], [-0.023, 6.143, 22.368], [6.966, 9.515, 18.697], [7.842, 2.757, 16.499], [1.732, 3.481, 21.263], [3.479, 6.143, 22.37], [10.012, 5.767, 17.478], [8.73, 2.044, 22.792], [6.983, 4.889, 20.784], [10.118, 0.293, 18.687], [7.507, 7.295, 18.097], [3.471, 2.933, 16.147], [1.548, 2.334, 18.278], [1.39, 7.752, 16.804], [3.366, 2.481, 14.643], [9.939, 4.839, 10.461], [5.596, 2.396, 11.954], [4.931, 10.355, 11.208], [3.884, 4.426, 16.51], [4.595, 3.123, 13.787], [1.748, 3.587, 19.203], [0.779, 1.648, 15.001], [0.281, 8.615, 16.304], [6.791, 7.086, 15.138], [0.932, 6.456, 17.518], [1.3, 9.685, 13.168], [5.687, 1.495, 13.242], [5.785, 8.188, 15.659], [2.143, 1.568, 14.308], [9.538, 8.623, 14.089], [4.818, 4.637, 11.105], [8.25, 3.08, 13.486], [6.081, 0.445, 10.485], [4.689, 3.57, 12.244], [10.512, 4.21, 12.923]]}, "run_times": ["melt and quench of 2 cells with the learned potential PET-MAD, 64 runs (168 atoms): 2,757 to 4,748 s each on 4 vCPUs (AMD EPYC, Intel Xeon).", "r²SCAN relaxation, 128 runs (168 atoms): 110 to 756 s each on 16 vCPUs (AMD EPYC, Intel Xeon).", "HSE06 single point, 4 runs (168 atoms): 396 to 638 s each on 16 vCPUs (AMD EPYC, Intel Xeon)."]}